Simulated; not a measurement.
{"formula": "Pd2Zn3In", "space_group": "P6/mmm", "property": "optical response and colour of a metal", "method": {"name": "r²SCAN", "program": "dft", "known_error": "In our tests on 21 metals, its reflectance near 633 nm missed the measured one by 4 percentage points in the median, but by 19 to 28 in copper, TiN and AuAl₂, and in an earlier test by 38 in VN."}, "notes": ["The spectrum is that of independent particles, without local fields or spin–orbit coupling. The free electrons' damping isn't calculated, but taken as 0.1 eV. The transitions between bands are smeared by 0.1 eV, and their lifetimes, which would smooth peaks and dips, are left out.", "A reflectance is a flat surface's at normal incidence, and the colour is that of its mirror reflection in daylight. They and ε are means over polarisations. The film is free-standing and has that mean ε, and the sunlight is AM1.5G. The sphere is far smaller than the wavelength, and a value for a range is a mean over photon energy. The dip is the lowest clear local minimum from 390 to 750 nm, and its place is only rough.", "The lowest plasmon is taken as the first energy at which ε₁ rises through zero with an ε₂ under 2, or under 5 if that zero is sharp. The strongest peak of energy loss can lie far higher. Over 8 eV ε₁ often grazes zero, so the plasmon can be many eV wide, and another zero could have counted. Its energy hasn't been tested against measurement."], "values": {"unscreened_plasma_energy_of_free_electrons_eV": 6.89, "least_unscreened_plasma_energy_over_polarisations_eV": 6.25, "polarisation_of_plasmon_and_onset": "along c", "lowest_plasmon_eV": 11.42, "interband_onset_eV": null, "reflectance_percent": {"450 nm": 57, "550 nm": 51, "633 nm": 49, "650 nm": 51}, "permittivity_at_633_nm": {"ε1": -2.9, "ε2": 9.3}, "dip_in_reflectance": {"wavelength_nm": 620, "reflectance_percent": 48}, "interband_ε2": {"0.5 eV": 71, "0.75 eV": 27, "1 eV": 14, "1.25 eV": 9.4, "1.5 eV": 8.5, "2 eV": 9.4, "3 eV": 9.7, "5 eV": 8.0}, "plasmonic_quality_−ε1/ε2_at_633_nm": 0.31, "colour_CIELAB": {"L*": 77, "a*": -1, "b*": -5, "C*": 5}, "sunlight_absorbed_by_an_opaque_piece_percent": 31, "daylight_through_a_10_nm_film_percent": 32, "width_of_hyperbolic_range_eV": 0.0, "absorption_of_a_small_sphere_in_water_um2_per_um3": {"400 to 700 nm": 21, "700 to 1350 nm": 5.6}, "mean_interband_ε2_from_800_to_2500_nm": 21}, "structure": {"cell": {"a": 5.077, "c": 4.338}, "sites": [["Pd", "2c", "1/3", "2/3", 0], ["Zn", "3g", 0.5, 0, 0.5], ["In", "1a", 0, 0, 0]], "relaxed_in": "r²SCAN", "starting_structure": "a calculated one from the Alexandria database"}, "ground_state": {"method": "r²SCAN", "program": "dft", "energy_above_hull_meV_per_atom": 100, "magnetic_order": "none"}, "notes_on_the_results": {"notes": ["The free electrons' plasma energy is 6.89 eV (6.2 across c and 8.0 along c). The plasmon is given for light polarised along c, where the crystal conducts best. That polarisation's ε₁ first rises through zero at 4.13 eV, but with an ε₂ of 4.9 that is too damped to count as a plasmon. With such a loss a zero counts only if its width is under a fifth of its energy, and this one's width is 1.63 eV. The lowest zero that is sharp, or has little loss, is the plasmon at 11.42 eV.", "Up to 8 eV, the mean ε₂ of the transitions between bands has local peaks of 15 at 2.5 eV and 8.4 at 5.1 eV. For light polarised along c, the ε₂ of the transitions between bands is already over 1 at 0.3 eV, the lowest energy that is looked at, so no onset is given. A clear window, in which it stays under 1 just above the plasmon, is looked for only where the plasmon lies under 5 eV.", "At 633 nm, by axis, ε is 0.73 + 8.9i across c and −10 + 10i along c. Depending on the polarisation, it reflects 39% across c and 68% along c, a contrast of 30 points by the unrounded values.", "Between 0.5 and 5 eV, a small sphere of it in water absorbs with its most prominent peak at 3.88 eV, where its cross-section for each volume is 64 μm² per μm³ and ε is −2.0 + 4.5i for the polarisation that absorbs most. The sphere's plasmon needs ε₁ near −3.5 and a small ε₂.", "From 1.94 eV to 2.41 eV, ε₁ is negative for one polarisation and positive for another, and that is the widest of several such stretches. But to count as hyperbolic it has to be larger in size than ε₂ in both, and no such range is 0.05 eV wide. Within that stretch it comes nearest at 2.08 eV, where ε is 2.7 + 12i across c and −7.7 + 11i along c."]}, "run_times": {"this_property": ["r²SCAN single point with independent-particle optics (6 atoms, 810 k-points, 84 bands, k·p interpolation between the k-points): 49 s on 4 vCPUs (AMD EPYC)."]}}